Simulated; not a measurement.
{"formula": "C22H12MnO8", "space_group": "P-1", "property": "relaxed structure and formation energy", "method": {"name": "r²SCAN+rVV10", "program": "dft", "known_error": "On molecular and organic crystals with hydrogen in our tests, none with a Hubbard U, it put 14 formation energies 0.1 eV per atom below their measured enthalpies, and made volumes 5% too small, on average. Its competing phases and elements may have used one too. Put on one zero, their energies agreed within 0.13 meV per atom in nine of ten, but about one magnetic run in fifty ended in another state."}, "notes": ["The hull is built from a list of measured and predicted phases of these elements, in the same method. Most of those were relaxed by a learned potential and then loosely by DFT, which in a few left the potential's cell as it was.", "In our tests the cohesive energies of 22 transition metals missed by 0.4 eV per atom on average, and a compound carries its elements' errors in proportion.", "The formation energy leaves out zero-point energy, which matters with so much hydrogen.", "An organic compound can lie far above the hull and still keep, since its bonds change only over high barriers.", "The groups are judged by their atoms' distances, and leave out bonds to metals.", "A label such as H1 counts that element's sites, in the structure's order.", "The formation energy is relative to antiferromagnetic δ-Mn (lower in r²SCAN+rVV10 than its usual form), H₂ molecules, graphite and O₂ molecules.", "Our list of phases has no other structure of this formula, so none was compared.", "Its gap is called direct or indirect in the zone of the magnetic cell, which is twice as large as the crystal's primitive cell and folds its bands.", "Without a U, the gap in r²SCAN+rVV10 of a compound with moments on an open d shell can be several times too narrow.", "r²SCAN+rVV10 can choose the wrong magnetic order, or give one to a crystal that really has none."], "caution": "Some of these results are doubtful; see the notes after them.", "structure": {"cell": {"a": 4.599, "b": 9.6, "c": 9.86, "alpha": 76.11, "beta": 80.51, "gamma": 79.32}, "sites": [["Mn", "1a", 0, 0, 0], ["H", "2i", 0.0697, 0.8255, 0.7488], ["H", "2i", 0.1698, 0.6371, 0.3081], ["H", "2i", 0.2987, 0.5943, 0.8848], ["H", "2i", 0.319, 0.2012, 0.6223], ["H", "2i", 0.4038, 0.4039, 0.4457], ["H", "2i", 0.4856, 0.2357, 1.0117], ["C", "2i", 0.0105, 0.7254, 0.7373], ["C", "2i", 0.0749, 0.4643, 0.7983], ["C", "2i", 0.1183, 0.5347, 0.2975], ["C", "2i", 0.1432, 0.5952, 0.813], ["C", "2i", 0.1985, 0.3259, 0.8856], ["C", "2i", 0.1925, 0.2718, 0.355], ["C", "2i", 0.2475, 0.4042, 0.3744], ["C", "2i", 0.3493, 0.1328, 0.4278], ["C", "2i", 0.4042, 0.1144, 0.5667], ["C", "2i", 0.4269, 0.0273, 0.2086], ["C", "2i", 0.4496, 0.0151, 0.3614], ["O", "2i", 0.1009, 0.2119, 0.8951], ["O", "2i", 0.2387, 0.9661, 0.1776], ["O", "2i", 0.3882, 0.9015, 0.8801], ["O", "2i", 0.4171, 0.3337, 0.9519]], "relaxed_in": "r²SCAN+rVV10", "before_relaxation": {"source": "a measured one from the Crystallography Open Database", "space_group": "P-1", "cell": {"a": 4.804, "b": 9.881, "c": 10.066, "alpha": 75.99, "beta": 81.81, "gamma": 79.39}, "sites": [["Mn", "1a", 0, 0, 0], ["H", "2i", 0.0606, 0.8067, 0.746], ["H", "2i", 0.1799, 0.6146, 0.3064], ["H", "2i", 0.2715, 0.5898, 0.8712], ["H", "2i", 0.3325, 0.1829, 0.6127], ["H", "2i", 0.3784, 0.3994, 0.4378], ["H", "2i", 0.459, 0.2517, 0.995], ["C", "2i", 0.0109, 0.7234, 0.7359], ["C", "2i", 0.0672, 0.4651, 0.7964], ["C", "2i", 0.1314, 0.5309, 0.2966], ["C", "2i", 0.1391, 0.5922, 0.8114], ["C", "2i", 0.1861, 0.3266, 0.8825], ["C", "2i", 0.1937, 0.2711, 0.3555], ["C", "2i", 0.2552, 0.4008, 0.374], ["C", "2i", 0.35, 0.1317, 0.4273], ["C", "2i", 0.3981, 0.1099, 0.5671], ["C", "2i", 0.4308, 0.0306, 0.207], ["C", "2i", 0.4583, 0.0183, 0.3604], ["O", "2i", 0.087, 0.2144, 0.8941], ["O", "2i", 0.238, 0.9748, 0.1766], ["O", "2i", 0.3866, 0.9038, 0.882], ["O", "2i", 0.4081, 0.3304, 0.9481]]}}, "values": {"formation_energy_eV_per_atom": -0.412, "energy_above_hull_meV_per_atom": 188, "cohesive_energy_eV_per_atom": 5.62, "band_gap_eV": 1.81, "gap_is_direct": false, "least_direct_gap_eV": 1.82, "density_g_per_cm3": 1.85, "volume_Å3_per_atom": 9.58, "magnetic_order": "antiferromagnetic", "kind_of_order_is_decided_in_this_method": true, "net_moment_μB_per_formula_unit": 0.0, "covalent_groups_of_non_metals_per_formula_unit": {"C22H12O8": 1}, "dimensions_of_bonding": 3, "is_polar": false, "nearest_neighbours_Å": {"H–O": 1.01, "H–C": 1.08, "C–O": 1.24, "C–C": 1.38, "Mn–O": 2.15}, "neighbours": {"Mn": "6 O (4 at 2.15 and 2 at 2.17 Å) [MnO₆ octahedron, angles 81 to 99°]", "H1, H2, H3, H4 and H5": "1 C at 1.08 Å", "H6": "1 O at 1.01 Å, facing 1 O at 1.57 Å (O–H···O 170°)", "C1, C3, C4, C7 and C9": "1 H at 1.08 Å and 2 C at 1.38 to 1.40 Å (C–C–C 120 to 122°)", "C2, C6, C8 and C11": "3 C at 1.39 to 1.50 Å", "C5 and C10": "2 O at 1.24 to 1.31 Å (123 to 125° apart) and 1 C at 1.47 to 1.50 Å", "O1, O2 and O3": "1 C at 1.24 to 1.28 Å and 1 Mn at 2.15 to 2.17 Å (C–O–Mn 124 to 155°)", "O4": "1 H at 1.01 Å and 1 C at 1.31 Å"}, "lowest_mixture_of_other_formulas": [{"formula": "C", "share_of_atoms": 0.504}, {"formula": "H2O", "space_group": "R-3", "share_of_atoms": 0.395, "formation_energy_eV_per_atom": -1.067, "structure_is_from": "the Materials Project"}, {"formula": "MnO(OH)", "space_group": "P2_1/c", "share_of_atoms": 0.062, "formation_energy_eV_per_atom": -1.754, "structure_is_from": "the Materials Project"}, {"formula": "MnCO3", "space_group": "R-3c", "share_of_atoms": 0.039, "formation_energy_eV_per_atom": -1.782, "structure_is_from": "the Materials Project"}], "energy_above_that_mixture_meV_per_atom": 188}, "measured": ["Measured at 298 K: a = 4.804 Å, b = 9.881 Å, c = 10.066 Å, α = 75.99°, β = 81.81° and γ = 79.39° (Mu et al., CrystEngComm, 2016; COD 7224738). The relaxed volume is 9.1% smaller. In the measured cell, the relaxed fractional coordinates put every atom but H within 0.09 Å of its measured place, and every H within 0.24 Å. A measured place of H is often rough, above all where it was found with X-rays, which hardly see H and put it too near the atom that it is bonded to.", "Measured: volume 10.54 Å³/atom (298 K, diffraction)."], "notes_on_the_results": {"notes": ["DFT reaches this structure both by itself and after a learned potential has taken the relaxation's first steps. No distortion of lower symmetry was looked for, except any that an order of spins or orbitals brings, so the crystal may be unstable against one.", "Its volume ends 9% smaller than in the measured structure from which it began."]}, "run_times": {"relaxation_and_ground_state": ["The learned potential PET-OMat, first guess at the structure, which DFT may not use (43 atoms): 16 s on 4 vCPUs (Intel Xeon).", "r²SCAN+rVV10 single point, 17 runs (spin-polarised): from 8 s (43 atoms, 24 k-points, light settings) to 61 s (86 atoms, 48 k-points) on 16 vCPUs (AMD EPYC), summing to 5.0 min.", "r²SCAN+rVV10 relaxation, 3 runs (43 atoms, spin-polarised): from 13 s (20 k-points, 2 steps) to 31 s (24 k-points, 10 steps) on 16 vCPUs (AMD EPYC), summing to 64 s.", "r²SCAN+rVV10 single point with band energies, 2 runs (86 atoms, 48 k-points, spin-polarised): 73 s (bands at 31 k-points) and 1.9 min (bands at 76 k-points) on 16 vCPUs (AMD EPYC).", "Together these used 2.5 vCPU-hours."]}}